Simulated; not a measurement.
{"formula": "Rb2AgMnBr5", "space_group": "Cmc2_1", "property": "magnetic ordering temperature, exchange couplings and magnons", "method": {"name": "r²SCAN+U+rVV10 (U = 1.7 eV on Mn) fit to collinear orders' energies, with a classical Monte Carlo", "program": "The DFT code and UppASD 6.0.2", "known_error": "On oxides and fluorides with a U it was mostly too low, and came within a quarter of the measured ordering temperature for 7 of 9 in our first test but only 1 of 11 in a second, where it gave 0.1 to 2 times the measured one, and it was far too high for a ferromagnetic iodide."}, "notes": ["The couplings are from the energies of collinear orders, with the relaxed crystal held. 12 runs were made, in cells of up to 36 atoms. The k-meshes have 10 to 20 points.", "The Curie–Weiss temperature is much rougher than an ordering temperature, and can have the wrong sign where couplings compete.", "A coupling's neighbours are the number of such pairs that an atom of its first site has, on average.", "With the same couplings, quantum spins S would have mean-field and Curie–Weiss temperatures (S + 1)/S times as large as these classical ones.", "With a U the couplings and magnons may still be too strong. Classical spins order too low, which can hide that in the temperature.", "The remaining notes are on the crystal's structure and ground state.", "In our tests on five chlorides and bromides, the gap in r²SCAN with a U was up to 1.5 eV too narrow.", "r²SCAN+U+rVV10 can choose the wrong magnetic order, or give one to a crystal that really has none."], "caution": "Some of these results are doubtful; see the notes after them.", "structure": {"cell": {"a": 4.418, "b": 19.429, "c": 13.009}, "sites": [["Rb", "4a", 0, 0.1113, 0], ["Rb", "4a", 0, 0.1305, 0.3783], ["Ag", "4a", 0, 0.2282, 0.7047], ["Mn", "4a", 0, 0.4073, 0.1617], ["Br", "4a", 0, 0.0399, 0.7347], ["Br", "4a", 0, 0.314, 0.3267], ["Br", "4a", 0, 0.2941, 0.0527], ["Br", "4a", 0, 0.3634, 0.6901], ["Br", "4a", 0, 0.4788, 0.993]], "relaxed_in": "r²SCAN+U+rVV10 (U = 1.7 eV on Mn)", "starting_structure": "a calculated one from the Alexandria database"}, "values": {"neel_temperature_K": 5.3, "mean_field_temperature_K": 35, "curie_weiss_temperature_K": -35, "model_keeps_the_order": true, "magnon_bandwidth_meV": 3.7, "fastest_magnon_speed_km_per_s": 2.4, "mean_spins_with_what_they_induce_μB": {"Mn": 5.0}, "chief_couplings": [{"pair": "Mn–Mn", "distance_Å": 4.42, "neighbours": 2, "spins": "opposed", "J_meV": -4.38}, {"pair": "Mn–Mn", "distance_Å": 7.44, "neighbours": 2, "spins": "parallel", "J_meV": 0.04}, {"pair": "Mn–Mn", "distance_Å": 8.65, "neighbours": 4, "spins": "opposed", "J_meV": -0.05}, {"pair": "Mn–Mn", "distance_Å": 9.19, "neighbours": 4, "spins": "half opposed", "J_meV": -0.05}]}, "ground_state": {"method": "r²SCAN+U+rVV10", "program": "dft", "energy_above_hull_meV_per_atom": 29, "magnetic_order": "antiferromagnetic"}, "notes_on_the_results": {"notes": ["They are fitted to E = −Σ J e·e over pairs of unit vectors, so a positive J favours parallel spins. There are 4 couplings, out to 9.2 Å, which take in those of longer bonds. The fit has no separate term for one bond within that reach, at 8.84 Å, so its coupling is either missing or taken in by others. The fit misses the energies by 0.01 meV per spin, where those energies span 9.1 meV per spin.", "All of one atom's couplings add up to: Mn +9.04 meV. In such a sum each counts as positive where it favours this order. In the model, parallel spins lie 9.0 meV per spin above this order, with the structure held.", "In the model this order is stable against every small turn, so no spiral, canting or other order lies lower.", "In one direction its order has next to no stiffness, since its layers or chains are hardly coupled or since couplings cancel, and a lone layer or chain of such spins never quite orders. So the Monte Carlo's figure is only an estimate: the temperature at which the order spreads across the finite sample that was simulated, or across one of its layers. Whether and where the real crystal orders would depend on its anisotropy and on quantum fluctuations, which are left out.", "The magnons are from linear spin-wave theory without anisotropy. The long waves' speed in the slowest direction couldn't be settled.", "The remaining notes are on the crystal's structure and ground state.", "The crystal's relaxation moved far from the starting structure."]}, "run_times": {"this_property": ["r²SCAN+U+rVV10 single point, 11 runs (spin-polarised): from 19 s (18 atoms, 20 k-points) to 75 s (36 atoms, 12 k-points) on 16 vCPUs (Intel Xeon), summing to 7.6 min.", "r²SCAN+U+rVV10 single point (18 atoms, 20 k-points, spin-polarised): 53 s on 4 vCPUs (Intel Xeon).", "UppASD, classical Heisenberg Monte Carlo temperature scan with the model's ground state and spin waves (4 spins and 24 couplings per cell, supercells of some thousands of spins): 26 s on 16 vCPUs (AMD EPYC).", "Together these used 2.2 vCPU-hours."]}}